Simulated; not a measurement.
{"formula": "Cu5AuGa2", "space_group": "I4/mmm", "property": "plasma frequency and Fermi velocity", "method": {"name": "r²SCAN", "program": "The DFT code and BoltzTraP2 26.3.1", "known_error": "In our tests on 28 metals, its plasma frequencies missed the measured ones by 13% in the median and were mostly too high, most of all in the magnets Fe and FeSn, at 1.7 and 2.6 times the measured."}, "notes": ["BoltzTraP2 interpolated the bands from 1183 irreducible k-points. The sums over the Fermi surface are at 300 K, without spin–orbit coupling. The plasma frequency is Drude's, unscreened. All electrons are taken to have one mean free path λ, which isn't calculated. Correlations that make electrons heavier are left out."], "values": {"plasma_frequency_eV": 8.05, "rms_fermi_velocity_1e5_m_per_s": 10.6, "resistivity_times_mean_free_path_1e-16_ohm_m2": 8.29, "lowest_plasma_frequency_eV": 7.79, "highest_plasma_frequency_eV": 8.17, "resistivity_times_mean_free_path_along_best_axis_1e-16_ohm_m2": 8.22, "resistivity_times_mean_free_path_along_worst_axis_1e-16_ohm_m2": 8.45}, "structure": {"cell": {"a": 5.363, "c": 7.268}, "sites": [["Cu", "2a", 0, 0, 0], ["Cu", "8f", 0.25, 0.25, 0.25], ["Au", "2b", 0, 0, 0.5], ["Ga", "4c", 0, 0.5, 0]], "relaxed_in": "r²SCAN", "starting_structure": "a calculated one from the Alexandria database"}, "ground_state": {"method": "r²SCAN", "program": "dft", "energy_above_hull_meV_per_atom": 46, "magnetic_order": "none"}, "notes_on_the_results": {"notes": ["The plasma frequency is 8.17 eV in the ab plane and 7.79 along c, with a root mean square of 8.05. On their own k-mesh, these sums have 0.29 states per eV and atom at the Fermi level.", "The resistivity times λ is 8.22 × 10⁻¹⁶ Ω m² in the ab plane and 8.45 along c, with a harmonic mean of 8.29.", "The remaining notes are on the crystal's structure and ground state.", "The crystal's relaxation began in space group I4mm with 8 atoms in the primitive cell, and ended within 0.03 Å of the higher symmetry of space group I4/mmm."]}, "run_times": {"this_property": ["r²SCAN single point with band energies, 2 runs (8 atoms, 432 k-points): 21 s (bands at 75 k-points) and 33 s (bands at 183 k-points) on 4 vCPUs (AMD EPYC).", "r²SCAN single point with band energies, 5 runs (8 atoms, 432 k-points): from 13 s (bands at 320 k-points) to 44 s (bands at 1,183 k-points) on 16 vCPUs (AMD EPYC), summing to 1.8 min.", "BoltzTraP2, band interpolation and Boltzmann transport, 4 runs (8 atoms, 5 bands): from 13 s (75 irreducible k-points) to 23 s (1,183 irreducible k-points) on 4 vCPUs (AMD EPYC), summing to 68 s.", "Together these used 36 vCPU-minutes."]}}